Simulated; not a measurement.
{"formula": "MgZn3S4", "space_group": "Pm", "property": "Raman spectrum", "method": {"name": "harmonic modes at Γ, from force constants, Born charges and Raman tensors by perturbation theory in r²SCAN, with Placzek's formula for a powder's areas at 532 nm and 300 K, off resonance", "program": "The DFT code, with our own scripts for the modes, their symmetries and their areas", "known_error": "In our tests on 40 insulators, half of 110 measured Raman lines were met within 1.4%, and nine in ten within 7%; the line of largest area was the one that is measured strongest in 8 of 10 crystals (whose spectra we took from memory), and no efficiency was set against a measured one."}, "notes": ["Strongest means of largest area. Widths aren't calculated, and a narrow line may stand taller.", "Only a few kinds of bond are examined in naming a mode's motion, so it may also stretch others.", "The remaining notes are on the crystal's structure and ground state.", "The gap in r²SCAN is typically 20 to 30% too narrow, by our tests."], "caution": "Some of these results are doubtful; see the notes after them.", "values": {"lines_allowed_by_symmetry": 21, "strongest_line_cm-1": 100, "strongest_line_percent_of_area": 11, "strongest_line_efficiency_1e-9_per_cm_per_sr": 7.1, "total_efficiency_1e-9_per_cm_per_sr": 63, "lines": [{"frequency_cm-1": 69, "symmetry": "A″", "area_percent_of_strongest": 89, "kinetic_energy_and_motion": "Zn 75%, S 25%"}, {"frequency_cm-1": 75, "symmetry": "A′", "area_percent_of_strongest": 93, "kinetic_energy_and_motion": "Zn 62%, S 30%"}, {"frequency_cm-1": 78, "symmetry": "A″", "area_percent_of_strongest": 48, "kinetic_energy_and_motion": "Zn 53%, S 32%"}, {"frequency_cm-1": 100, "symmetry": "A″", "area_percent_of_strongest": 100, "kinetic_energy_and_motion": "Zn 43%, S 33%, Mg 24%"}, {"frequency_cm-1": 102, "symmetry": "A′", "area_percent_of_strongest": 71, "kinetic_energy_and_motion": "Zn 74%, S 21%"}, {"frequency_cm-1": 126, "symmetry": "A′", "area_percent_of_strongest": 69, "kinetic_energy_and_motion": "Zn 68%, S 18%"}, {"frequency_cm-1": 183, "symmetry": "A′", "area_percent_of_strongest": 14, "kinetic_energy_and_motion": "Zn 90%"}, {"frequency_cm-1": 212, "symmetry": "A′", "area_percent_of_strongest": 15, "kinetic_energy_and_motion": "Zn 57%, S 24%, Mg 19%"}, {"frequency_cm-1": 227, "symmetry": "A′", "area_percent_of_strongest": 94, "kinetic_energy_and_motion": "Zn 52%, S 31%, Mg 17%"}, {"frequency_cm-1": 262, "symmetry": "A′", "area_percent_of_strongest": 53, "kinetic_energy_and_motion": "S 71%, Zn 29%; stretches Zn–S"}, {"frequency_cm-1": 263, "symmetry": "A″", "area_percent_of_strongest": 56, "kinetic_energy_and_motion": "S 71%, Zn 29%; stretches Zn–S"}, {"frequency_cm-1": 274, "symmetry": "A″", "area_percent_of_strongest": 44, "kinetic_energy_and_motion": "S 75%, Zn 25%; stretches Zn–S"}, {"frequency_cm-1": 275, "symmetry": "A′", "area_percent_of_strongest": 27, "kinetic_energy_and_motion": "S 74%, Zn 23%; stretches Zn–S"}, {"frequency_cm-1": 287, "symmetry": "A″", "area_percent_of_strongest": 8, "kinetic_energy_and_motion": "S 81%, Zn 18%; stretches Zn–S"}, {"frequency_cm-1": 300, "symmetry": "A′", "area_percent_of_strongest": 16, "kinetic_energy_and_motion": "S 88%; stretches Zn–S"}, {"frequency_cm-1": 304, "symmetry": "A′", "area_percent_of_strongest": 18, "kinetic_energy_and_motion": "S 80%"}, {"frequency_cm-1": 316, "symmetry": "A′", "area_percent_of_strongest": 29, "kinetic_energy_and_motion": "S 90%; stretches Zn–S"}, {"frequency_cm-1": 329, "symmetry": "A′", "area_percent_of_strongest": 20, "kinetic_energy_and_motion": "S 96%; stretches Zn–S"}, {"frequency_cm-1": 360, "symmetry": "A′", "area_percent_of_strongest": 7, "kinetic_energy_and_motion": "Mg 57%, S 43%; stretches Mg–S"}, {"frequency_cm-1": 363, "symmetry": "A′", "area_percent_of_strongest": 8, "kinetic_energy_and_motion": "S 53%, Mg 46%; stretches Mg–S"}, {"frequency_cm-1": 370, "symmetry": "A″", "area_percent_of_strongest": 8, "kinetic_energy_and_motion": "Mg 54%, S 46%; stretches Mg–S"}], "optical_modes_by_where_symmetry_allows_them": {"Raman and infrared": "14A′ + 7A″"}, "mean_electronic_permittivity": 4.94}, "structure": {"cell": {"a": 6.308, "b": 3.856, "c": 6.694, "beta": 90.03}, "sites": [["Mg", "1a", 0, 0, 0], ["Zn", "1a", 0.4992, 0, 0.6632], ["Zn", "1b", 0.4993, 0.5, 0.17], ["Zn", "1b", 1, 0.5, 0.5004], ["S", "1a", 0.1276, 0, 0.6577], ["S", "1a", 0.6125, 0, 0.9988], ["S", "1b", 0.1301, 0.5, 0.1768], ["S", "1b", 0.6271, 0.5, 0.5006]], "relaxed_in": "r²SCAN", "starting_structure": "a calculated one from the Alexandria database"}, "ground_state": {"method": "r²SCAN", "program": "dft", "energy_above_hull_meV_per_atom": 19, "magnetic_order": "none"}, "notes_on_the_results": {"notes": ["The line at 227 cm⁻¹ is 94% as strong as the strongest, so a small error could make them change places.", "A spectrum might not resolve the strongest and the line at 101.5 cm⁻¹. As one line, they would have an efficiency of 12.1 × 10⁻⁹ per cm and steradian, but only vibrations that symmetry makes equal count as one line here.", "In the vibration at 100 cm⁻¹, with the largest move of an atom taken as 0.1 Å, the first-order changes of length include −0.02 to +0.02 Å for Zn–S (2.32 to 2.36 Å long, and changing most at 2.35).", "For the three strongest lines, the sites with at least 15% of the kinetic energy are: S3 (27%), Mg (24%), Zn2 (18%) and Zn3 (16%) in the A″ line at 100 cm⁻¹; Zn2 (27%), Zn3 (21%) and Mg (17%) in the A′ line at 227 cm⁻¹; Zn3 (28%), Zn2 (17%) and Zn1 (16%) in the A′ line at 75 cm⁻¹. An element's sites are numbered in the structure's order.", "With a least direct gap of only 2.94 eV in r²SCAN, the Raman strengths are rough, and in our test a gap of 1.2 eV gave ZnO the wrong strongest line. They grow fast as a gap narrows, so any error in the gap shows in them, and a laser of 2.33 eV that is near the real gap, or above it, gives other strengths, by resonance.", "Polar modes are given at their transverse frequencies, with only the Raman area that is scattered within about 15 cm⁻¹ of those. Their longitudinal and oblique waves scatter at other frequencies, up to 400 cm⁻¹, and are left out of the lines, the total and the shares.", "A separate calculation of its harmonic spectrum, by frozen waves, found no imaginary mode at its own wavevectors."]}, "run_times": {"this_property": ["r²SCAN DFPT Γ-point phonons, permittivity and Born charges with their ground state (8 atoms, 90 k-points, further k-points of its own for the field's response): 26 s on 16 vCPUs (AMD EPYC).", "r²SCAN DFPT Raman tensors and χ⁽²⁾ with their ground state (8 atoms, 96 k-points, 270-point k-mesh for the density and further k-points of its own for the field's response): 2.2 min on 16 vCPUs (AMD EPYC).", "Together these used 42 vCPU-minutes."]}}